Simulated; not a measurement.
{"material": "amorphous SiO₂/largely crystalline HfO₂ with an oxide layer of 50% Be and 50% C, at 3.6×10¹⁴ cations/cm²", "family": "thinner and thicker dipole layers between amorphous silica and largely crystalline hafnia", "design": {"dopant": "Be", "codopant": "C", "share": 50, "cations": 4}, "added_cations_1e14_per_cm2": {"Be": 1.81, "C": 1.81}, "method": "Learned potentials made this structure. NEP89 quenched the two films, and PET-MAD relaxed them, and then, with every mass set to 25 u, melted the middle of the stack at 5000 K, held it at 3200 K for 4.5 ps, cooled it to 1400 K in 9 ps and then to 100 K, and relaxed it. r²SCAN at 500 eV (PAW, Γ point, dipole correction) then relaxed it for up to 12 steps, towards 0.12 eV/Å. Atoms tagged 0 stayed where the potentials put them, and those tagged 2 moved as one body. The undoped stacks' and crystalline oxides' values were calculated beforehand in the DFT code, with the same PAW files. A threshold shift is the vacuum step of a blank, which is the same stack with a layer of HfO₂, less this stack's. In trials with C alone, at eight cations a cell, no chain of bonds joined the silica to the hafnia in 12 of 16 cells. The shift of such a cell is that of two separate faces with the oxide between them, and not of a bonded gate stack. About half of the carbon was free CO₂. The blank's layer has as many cations as this one. What HSE06 adds to the blank is taken from a blank with eight. No cell was tested for whether bonds still join the silica to the hafnia.", "check_against_measurements": "At this dose the method failed its check. With La, Al and Y, mean shifts from the blank were 0.165 V off, where predicting no shift gives 0.166, though the three came out in the measured order. From the stack with no layer, which wasn't the check's zero, they were 0.05 V off. The measured values were interpolated or scaled from other doses, and the other elements and quantities are unchecked at this one. No measured shift was compared for Be. No measured shift was compared for C.", "limits": "There is no silicon channel, gate metal or fixed charge, and the layer was put at the interface by hand. The potentials have no explicit long-range electrostatics. PET-MAD's energies favour large dipoles more than r²SCAN's do, so it probably exaggerates differences between layers. The slab's free faces can set its gap. The melt's height is fixed by an assumed volume for each oxide, which the added thickness mostly repeats.", "note": "This is one small glass. Its step scatters from glass to glass by 0.6 to 1.2 V, depending on the layer, so only the mean of many is a prediction. A state's shares are as the DFT code divides it among the atoms, and another division would give other shares.", "zero_of_the_shifts": "The blank only adds HfO₂ to HfO₂, which should shift nothing, yet its vacuum step lies 0.21 ± 0.05 V from that of the stack with no layer, for an unknown cause. So the zero of these shifts is unsure by about that much, and those from the blank were mostly more negative than the measured ones. This layer's mean shift is negative from the blank and positive from the stack with no layer, so the calculation doesn't show which way it moves a threshold.", "threshold_shift_of_all_cells_V": {"mean": -0.078, "standard_error": 0.097, "cells": 120, "mean_from_the_stack_with_no_layer": 0.145}, "r2SCAN": {"vacuum_step_hafnia_less_silica_eV": -0.791, "slab_gap_eV": 4.257, "highest_filled_state_shares": {"Si": 0.0, "O": 0.95, "Hf": 0.05, "Be": 0.0, "C": 0.0}, "lowest_empty_state_shares": {"Si": 0.0, "O": 0.43, "Hf": 0.56, "Be": 0.0, "C": 0.01}, "threshold_shift_V": -0.787, "largest_force_left_eV_per_angstrom": 0.076, "dopants": {"Be": {"effective_coordination_number": 3.22, "oxygen_bond_angstrom": 1.585, "share_of_its_oxygens_on_Si": 0.57, "share_of_its_oxygens_on_Hf": 0.57}, "C": {"effective_coordination_number": 2.5, "oxygen_bond_angstrom": 1.219, "share_of_its_oxygens_on_Si": 0.2, "share_of_its_oxygens_on_Hf": 0.6}}, "Si_O_Si_bridges": 40, "oxygens_on_one_Si": 17, "O_O_bonds": 0}, "structure_from_the_learned_potentials": {"cell_angstrom": [10.5, 10.5, 28.0], "elements": "Si O O O O Si O Si O O O O O O O O Si O O O O Si Si O Si Si Si Si O O O O O O O O O Si O O O Si Si O O O Si O Si Si Si Si O O Si O O O O O O O Si Si O O Si Si O Si O O O O O O O Hf O O O O O O Hf Hf Hf Hf Hf Hf Hf O O Hf Hf Hf Hf Hf Hf Hf Hf Hf Hf O O O O O Hf O O O Hf O O Hf O O O O O O O O O O O O O Hf O O Hf O O O O O Hf O O O O O Be O C Be O O O O O C", "tags": "0000011001100101111111111000100010000001101111100111010010010100111111102211121211121211122221211111122122122111212211122212221222112222111221121111111111", "positions_angstrom": [[9.438, 1.567, 7.463], [3.667, 6.087, 7.622], [10.252, 8.343, 5.842], [7.912, 2.169, 7.616], [0.241, 3.894, 8.744], [0.829, 0.778, 15.402], [5.956, 2.847, 14.307], [0.986, 3.529, 7.37], [6.335, 0.138, 7.377], [5.99, 7.432, 12.161], [3.08, 3.781, 11.694], [3.45, 8.221, 9.145], [4.907, 9.695, 5.485], [1.065, 5.403, 10.767], [9.073, 8.654, 8.342], [0.426, 8.796, 13.124], [10.013, 9.29, 11.962], [5.644, 9.646, 10.548], [10.046, 8.174, 10.788], [3.026, 9.317, 12.729], [2.971, 1.617, 13.132], [6.079, 8.072, 10.649], [8.064, 4.281, 12.006], [7.664, 8.83, 14.43], [10.271, 5.0, 9.845], [6.342, 1.71, 7.732], [2.511, 9.424, 8.555], [1.383, 8.343, 6.046], [1.305, 2.343, 15.48], [2.467, 2.821, 7.493], [5.47, 8.047, 7.426], [5.261, 2.635, 6.916], [6.544, 4.742, 11.528], [9.355, 0.16, 6.682], [1.267, 4.969, 6.696], [10.402, 2.577, 6.607], [9.43, 6.233, 9.082], [3.481, 10.419, 5.897], [10.253, 1.352, 8.857], [1.731, 10.244, 9.661], [5.39, 6.881, 9.739], [2.72, 5.62, 6.376], [5.772, 2.134, 17.675], [9.16, 4.33, 10.846], [5.995, 1.637, 9.314], [3.935, 1.256, 10.744], [1.924, 4.916, 12.109], [7.583, 8.795, 6.097], [6.082, 9.27, 6.562], [5.526, 0.832, 10.647], [3.221, 0.03, 13.7], [9.052, 7.711, 9.612], [2.229, 6.995, 5.612], [1.448, 2.038, 10.835], [9.071, 9.065, 6.753], [2.196, 9.582, 5.327], [2.118, 10.41, 14.909], [1.453, 8.596, 7.652], [3.56, 4.339, 5.709], [7.616, 7.895, 10.266], [3.37, 10.364, 7.537], [10.24, 0.223, 11.26], [4.518, 7.212, 8.434], [3.714, 2.834, 6.396], [5.636, 5.634, 14.011], [8.014, 5.556, 13.157], [2.9, 2.186, 11.532], [6.431, 5.961, 12.658], [2.741, 6.076, 12.876], [0.642, 0.845, 10.098], [6.259, 1.41, 11.909], [3.457, 1.497, 5.466], [0.211, 9.817, 20.647], [3.716, 2.043, 20.855], [2.209, 7.78, 14.725], [1.967, 1.127, 18.851], [5.383, 8.828, 19.057], [7.214, 0.57, 22.235], [3.247, 6.871, 16.824], [7.21, 9.816, 20.648], [4.351, 2.128, 16.826], [3.572, 4.472, 15.178], [7.038, 8.701, 17.068], [5.462, 6.977, 22.666], [5.044, 7.659, 17.442], [3.714, 0.569, 22.234], [10.235, 2.99, 14.198], [7.286, 10.16, 18.58], [1.865, 8.391, 16.628], [1.962, 8.408, 21.131], [8.963, 3.161, 21.151], [8.961, 4.535, 22.62], [1.964, 1.72, 22.671], [3.716, 6.41, 14.701], [5.463, 8.407, 21.131], [0.302, 0.09, 18.737], [4.072, 2.643, 14.946], [6.895, 4.882, 18.457], [6.064, 9.794, 15.482], [7.166, 4.44, 15.198], [3.623, 0.0, 18.72], [7.212, 5.827, 22.245], [3.712, 5.828, 22.245], [3.885, 9.506, 17.01], [8.962, 6.976, 22.666], [5.461, 9.782, 22.598], [6.699, 3.41, 16.89], [1.96, 4.535, 22.62], [5.464, 3.159, 21.152], [4.616, 0.331, 14.473], [5.478, 6.132, 18.579], [0.507, 10.353, 16.711], [0.212, 5.826, 22.244], [7.251, 5.971, 16.495], [3.71, 4.567, 20.666], [0.213, 0.57, 22.234], [8.932, 0.83, 18.698], [5.478, 0.879, 18.844], [6.634, 0.799, 16.821], [0.211, 4.568, 20.664], [5.462, 4.535, 22.619], [7.213, 4.569, 20.665], [10.1, 0.969, 14.364], [0.213, 2.045, 20.855], [8.965, 9.78, 22.599], [1.961, 6.976, 22.664], [5.75, 3.226, 18.992], [3.713, 7.291, 20.849], [0.212, 7.29, 20.847], [8.963, 8.406, 21.131], [0.067, 7.591, 16.786], [8.687, 5.789, 18.646], [1.964, 3.159, 21.151], [8.964, 1.719, 22.673], [7.212, 7.29, 20.848], [7.214, 2.045, 20.856], [0.833, 4.145, 13.057], [0.895, 4.909, 16.797], [8.755, 7.291, 17.445], [5.465, 1.72, 22.673], [1.964, 9.782, 22.599], [5.145, 7.947, 15.338], [8.871, 8.687, 18.93], [3.708, 9.816, 20.646], [1.87, 8.419, 13.347], [8.454, 9.647, 12.512], [1.445, 4.393, 17.671], [6.891, 1.915, 13.186], [1.994, 3.869, 18.548], [9.041, 3.949, 15.348], [1.883, 8.983, 18.748], [7.311, 0.41, 13.996], [8.266, 2.949, 12.924], [7.866, 9.793, 13.635]]}, "structure_after_r2SCAN": {"cell_angstrom": [10.5, 10.5, 28.0], "elements": "Si O O O O Si O Si O O O O O O O O Si O O O O Si Si O Si Si Si Si O O O O O O O O O Si O O O Si Si O O O Si O Si Si Si Si O O Si O O O O O O O Si Si O O Si Si O Si O O O O O O O Hf O O O O O O Hf Hf Hf Hf Hf Hf Hf O O Hf Hf Hf Hf Hf Hf Hf Hf Hf Hf O O O O O Hf O O O Hf O O Hf O O O O O O O O O O O O O Hf O O Hf O O O O O Hf O O O O O Be O C Be O O O O O C", "tags": "0000011001100101111111111000100010000001101111100111010010010100111111102211121211121211122221211111122122122111212211122212221222112222111221121111111111", "positions_angstrom": [[9.438, 1.567, 7.463], [3.667, 6.087, 7.622], [10.252, 8.343, 5.842], [7.912, 2.169, 7.616], [0.241, 3.894, 8.744], [0.588, 0.633, 15.423], [5.907, 2.773, 14.261], [0.986, 3.529, 7.37], [6.335, 0.138, 7.377], [5.968, 7.404, 12.148], [3.001, 3.766, 11.7], [3.45, 8.221, 9.145], [4.907, 9.695, 5.485], [0.945, 5.336, 10.829], [9.073, 8.654, 8.342], [0.269, 8.771, 13.181], [9.935, 9.279, 11.968], [5.614, 9.626, 10.528], [10.017, 8.166, 10.793], [2.863, 9.246, 12.768], [2.956, 1.573, 13.07], [6.063, 8.055, 10.641], [7.985, 4.23, 11.982], [7.652, 8.785, 14.405], [10.201, 4.964, 9.846], [6.342, 1.71, 7.732], [2.511, 9.424, 8.555], [1.383, 8.343, 6.046], [0.83, 2.228, 15.743], [2.467, 2.821, 7.493], [5.47, 8.047, 7.426], [5.261, 2.635, 6.916], [6.455, 4.684, 11.517], [9.355, 0.16, 6.682], [1.267, 4.969, 6.696], [10.402, 2.577, 6.607], [9.43, 6.233, 9.082], [3.481, 10.419, 5.897], [10.253, 1.352, 8.857], [1.716, 10.228, 9.66], [5.379, 6.86, 9.734], [2.72, 5.62, 6.376], [5.46, 1.975, 17.636], [9.049, 4.283, 10.789], [5.996, 1.632, 9.309], [3.902, 1.262, 10.681], [1.788, 4.823, 12.155], [7.583, 8.795, 6.097], [6.082, 9.27, 6.562], [5.488, 0.812, 10.618], [3.1, -0.016, 13.698], [9.04, 7.705, 9.608], [2.229, 6.995, 5.612], [1.413, 2.018, 10.818], [9.071, 9.065, 6.753], [2.196, 9.582, 5.327], [2.011, 10.575, 14.878], [1.453, 8.596, 7.652], [3.56, 4.339, 5.709], [7.594, 7.881, 10.24], [3.37, 10.364, 7.537], [10.205, 0.199, 11.254], [4.518, 7.212, 8.434], [3.714, 2.834, 6.396], [5.541, 5.596, 13.976], [7.947, 5.516, 13.115], [2.865, 2.172, 11.494], [6.368, 5.914, 12.638], [2.556, 6.035, 12.887], [0.615, 0.817, 10.098], [6.19, 1.377, 11.896], [3.457, 1.497, 5.466], [-0.148, 9.608, 20.649], [3.356, 1.834, 20.857], [2.028, 7.724, 14.781], [1.592, 0.755, 18.808], [5.068, 8.644, 19.035], [6.855, 0.362, 22.237], [3.103, 6.557, 16.732], [6.85, 9.608, 20.65], [4.104, 2.023, 16.711], [3.474, 4.342, 14.998], [6.78, 8.581, 17.057], [5.102, 6.768, 22.668], [4.843, 7.485, 17.398], [3.354, 0.36, 22.236], [10.06, 2.914, 14.28], [6.96, 10.003, 18.592], [1.608, 7.984, 16.743], [1.603, 8.199, 21.133], [8.603, 2.952, 21.153], [8.601, 4.326, 22.622], [1.604, 1.512, 22.673], [3.563, 6.325, 14.649], [5.103, 8.198, 21.133], [-0.057, -0.29, 18.668], [4.022, 2.524, 14.824], [6.534, 4.71, 18.504], [5.987, 9.662, 15.409], [6.944, 4.367, 15.235], [3.292, -0.271, 18.724], [6.852, 5.618, 22.247], [3.352, 5.619, 22.247], [3.44, 9.157, 17.068], [8.602, 6.767, 22.668], [5.101, 9.573, 22.6], [6.414, 3.297, 16.887], [1.601, 4.326, 22.622], [5.104, 2.95, 21.154], [4.525, 0.22, 14.445], [5.151, 5.989, 18.634], [0.293, 10.028, 16.606], [-0.148, 5.618, 22.246], [6.85, 5.904, 16.549], [3.351, 4.358, 20.668], [-0.146, 0.362, 22.236], [8.629, 0.601, 18.655], [5.105, 0.685, 18.759], [6.381, 0.666, 16.806], [-0.148, 4.36, 20.666], [5.102, 4.327, 22.621], [6.853, 4.36, 20.667], [9.938, 0.867, 14.29], [-0.147, 1.837, 20.857], [8.606, 9.571, 22.601], [1.602, 6.768, 22.666], [5.416, 3.024, 18.973], [3.353, 7.082, 20.851], [-0.148, 7.081, 20.849], [8.603, 8.197, 21.133], [-0.248, 7.267, 16.807], [8.355, 5.564, 18.658], [1.605, 2.951, 21.153], [8.604, 1.51, 22.675], [6.852, 7.081, 20.85], [6.855, 1.836, 20.858], [0.742, 4.004, 13.119], [0.772, 4.725, 17.133], [8.451, 7.072, 17.482], [5.106, 1.511, 22.675], [1.604, 9.573, 22.601], [4.956, 7.906, 15.275], [8.577, 8.498, 18.928], [3.348, 9.607, 20.648], [1.702, 8.395, 13.426], [8.36, 9.628, 12.462], [1.228, 4.048, 17.946], [6.85, 1.869, 13.155], [1.698, 3.364, 18.762], [8.818, 3.936, 15.366], [1.496, 8.619, 18.805], [7.225, 0.36, 13.968], [8.195, 2.888, 12.885], [7.807, 9.762, 13.606]]}, "run_times": ["melt and quench of 2 cells with the learned potential PET-MAD, 64 runs (154 atoms): 2,190 to 4,213 s each on 4 vCPUs (AMD EPYC, Intel Xeon).", "r²SCAN relaxation, 121 runs (154 atoms): 111 to 4,008 s each on 16 vCPUs (AMD EPYC, Intel Xeon).", "HSE06 single point, 4 runs (154 atoms): 328 to 388 s each on 16 vCPUs (AMD EPYC)."]}